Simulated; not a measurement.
{"subject": "A step of wet etching: the Si–H bond of SiH(GeH₃)F–H, attacked in water by HF₂⁻, with 3 further water molecules", "context": "The cluster is a free molecule that stands for one site of SiGe, with no lattice to hold it. The etchant is met in buffered and dilute HF. Clusters and etchants are crossed systematically, so this needn't be a workable etch, and one step's rate isn't a film's etch rate.", "cluster_smiles": "F[SiH:1]([GeH3])[H:2]", "etchant_smiles": "[F-:3].F", "numbered_atoms": "1 is the centre, 2 leaves it, and 3 or an atom like it attacks. Protons on N, O, S and halogens are free to move, so the names are of the starting forms.", "total_charge": -1, "method": {"search": "A learned potential (OrbMol-v2), with a correction for the solvent that we fitted to DFT, searched at random for the complexes, intermediates and saddles, with protons passing directly or by way of the other molecules. It kept only paths on which the named etchant breaks the named bond, though a water may bind the centre too, and which leave the cluster's other bonds whole. So an attack by another of the molecules, on another bond or on a capping group may be faster. Most of that search ran on a quicker network that we taught to copy the potential, which then refined the lowest. All structures are closed shells, so no path by way of radicals, or of the solid's own electrons and holes, was searched.", "structures_and_vibrations": "B3LYP-D4 in PySCF, in a C-PCM continuum of water with SMD's radii (but at least 2 Å for metals), then converged the lowest candidates, followed each saddle downhill to both its ends by relaxations in short steps, and gave the vibrations, by differences of its forces. Its basis is def2-SVP on H to F, and def2-TZVP on heavier atoms without the main groups' f functions, with diffuse functions on N, chalcogens and halogens. Every structure, vibration and energy here is from DFT or beyond. ", "energies": "Final energies are single points by PySCF, in the def2-TZVPD basis with density fitting, in SMD's continuum of water at 25 °C, with SMD18's radii for Br and I and at least 2 Å for each metal. Elements past Kr have def2's scalar-relativistic core potentials, and there is no other relativity, no spin–orbit coupling and no counterpoise correction. The second continuum is C-PCM, with 1.2 times the van der Waals radii (1.32 Å for H, and at least 2.4 Å for metals) and no surface tensions. The values in a vacuum are on the same structures. There most ions with two or more negative charges don't bind their last electrons, which only the basis holds in. CCSD(T) is a composite estimate of its basis limit in a vacuum, with ωB97M-V's solvation energy added: Hartree–Fock in quadruple zeta, MP2's correlation extrapolated from triple and quadruple zeta (both by PySCF), and Psi4's DLPNO-CCSD(T) less its local MP2 in triple zeta, with its normal cut-offs, but for a tight one on pairs and looser ones on triples. The bases are jun-cc-pV(n+d)Z for H, B to F and Al to Cl, cc-pwCVnZ for the d block, and aug-cc-pwCVnZ less its highest diffuse shell for the heavier p block, with core potentials from Cu on. The d block's outer cores and the heavier p block's d shells are correlated, and other cores are frozen. On 14 small reactions of ours, the local approximation was 0.014 eV (0.6% of their mean size) from canonical CCSD(T) on average, and at most 0.04 eV (3%), and bound every complex a little too weakly.", "charges_and_bond_orders": "Charges, Wiberg's bond orders (both in intrinsic atomic orbitals) and frontier levels are ωB97M-V's in SMD. Atoms are numbered by their lines in that point's own structure, and angles are in degrees.", "free_energies": "A free energy adds to each method's energy the zero-point and thermal terms of a rigid rotor and harmonic oscillator, with Grimme's free-rotor entropy for soft modes, at 1 mol/L. Each state is the lowest arrangement that was found for it, with no symmetry number or entropy of conformers, so values are for one bond. Changes of conformer and of hydrogen bonds, the moves of protons away from an intermediate's centre or within the reactants' and products' complexes, and a metal's uptake of water are all taken to be fast.", "barriers_and_rates": "The barrier is the largest rise in free energy along the path, from the separate reactants, their complex, or any intermediate that is reached before that rise's top. B3LYP-D4, with estimated thermal terms, judges which minima off the path are so reached. But where such a minimum seemed deep enough to raise the barrier, and its way in lay within about 30 kJ/mol of that top, ωB97M-V at 25 °C settles it for all methods. Every method's barrier is along the path that is lowest by ωB97M-V, which needn't be its own lowest. Rates are Eyring's, with no tunnelling or recrossing. The continuum is that of pure water at 25 °C at every temperature, which is a rough stand-in for a hot or concentrated bath, and its own entropy is counted in the energy. Bringing molecules together costs a gas's entropy here, so a barrier from the separate reactants probably grows too fast with temperature, by roughly 15 kJ/mol in 100 K, and these rates give no reliable activation energy."}, "known_errors": "These calculations missed their check against measurements, in every method. On 31 measured rates of molecules in water, ωB97M-V's barriers are 13 kJ/mol (17%) off on average, which is over a hundredfold in rate. It orders 49 of 53 clearly different pairs of molecules' rates rightly, but its differences are about as far off as the measured ones are large. Against 19 etch rates of Si, Ge and their compounds, each taken as one site's barrier, it's 27 kJ/mol (30%) off, and orders only 16 of 21 clear pairs rightly, so it doesn't predict selectivities. Its 22 activation energies are 30 kJ/mol (51%) too low on average. No molecule tested an oxidation, fluoride's attack on Si, or any bond of Si or Ge but Si–O, and nothing tested HfO₂, ZrO₂, a low-k film or any III–V compound but AlN. For Si–Si and Si–H bonds, ωB97M-V's barriers are 4 kJ/mol (5%) off on average against five etch rates of silicon, in baths with no oxidant. In our own tests, three new searches in place of the one, with an earlier and less thorough way of following them up, moved 102 barriers by 4 kJ/mol (6%) on average, 13 of them by over 10, and by at most 26. Converging and vibrating the structures again in a triple-zeta basis on every atom moved 21 smaller cases' barriers by 1.2 kJ/mol (1.4%) on average, and by at most 4. The forces leave out the grid's response. Adding it, on a finer grid, moved 34 structures' free energies by 0.3 kJ/mol on average (0.4% of a typical barrier), and by at most 3.", "separate_reactants": {"about": "The zero of every level is the cluster alone at 1 mol/L, and the etchant together with its waters at 1 mol/L, each in the continuum. The etchant's waters are arranged as in a further search, for forms with fewer hydrogen bonds, whose softer vibrations lower the free energy. ", "cluster": {"centre": "Si2", "centre's_charge": 0.96, "centre's_neighbours": [{"atoms": "Si2–H4", "group": "H, which leaves", "length_ang": 1.482, "bond_order": 0.92, "charge": -0.16}, {"atoms": "Si2–F1", "group": "F", "length_ang": 1.641, "bond_order": 0.6, "charge": -0.6, "hydrogen_bonds_accepted": 0, "angle_from_the_leaving_atom": 106}, {"atoms": "Si2–Ge3", "group": "GeH₃", "length_ang": 2.388, "bond_order": 0.97, "charge": 0.2, "angle_from_the_leaving_atom": 113}, {"atoms": "Si2–H5", "group": "H", "length_ang": 1.482, "bond_order": 0.92, "charge": -0.16, "angle_from_the_leaving_atom": 110}], "highest_filled_eV": -10.091, "lowest_empty_eV": 0.988}, "etchant_with_its_waters": {"molecules": "HF₂⁻ + 3 H₂O", "highest_filled_eV": -11.33, "imaginary_modes_counted_as_real_per_cm": ["52i"]}}, "mechanism": "associative: the centre takes a new group, and the bond breaks afterwards", "lowest_path_found": [{"point": "saddle 1", "what": "Between the two ends of its descents, Si2–F6 forms and H14 moves from F6 to F5.", "unstable_mode_per_cm": "78i", "that_mode_mostly_changes": ["Si2–F6"], "free_energy_at_25_C_kJ_per_mol": {"ωB97M-V": 31.0, "PBE0-D3(BJ)": 34.0, "r²SCAN-D4": 28.3, "LC-ωPBE-D3(BJ)": 35.7, "CCSD(T)": 41.7, "ωB97M-V in C-PCM": 30.6}, "energy_without_thermal_terms_by_ωB97M-V_kJ_per_mol": -35.7, "centre": "Si2", "centre's_charge": 0.95, "centre's_neighbours": [{"atoms": "Si2–H4", "group": "H, which leaves", "length_ang": 1.477, "bond_order": 0.92, "charge": -0.17}, {"atoms": "Si2–F1", "group": "F", "length_ang": 1.687, "bond_order": 0.51, "charge": -0.64, "hydrogen_bonds_accepted": 0, "angle_from_the_leaving_atom": 99}, {"atoms": "Si2–Ge3", "group": "GeH₃", "length_ang": 2.389, "bond_order": 0.97, "charge": 0.18, "angle_from_the_leaving_atom": 118}, {"atoms": "Si2–F6", "group": "F", "length_ang": 2.255, "bond_order": 0.18, "charge": -0.6, "hydrogen_bonds_accepted": 1, "angle_from_the_leaving_atom": 78}, {"atoms": "Si2–H10", "group": "H", "length_ang": 1.478, "bond_order": 0.92, "charge": -0.17, "angle_from_the_leaving_atom": 116}], "other_changing_bonds": [{"atoms": "F5–H14", "length_ang": 1.126, "bond_order": 0.42}, {"atoms": "F6–H14", "length_ang": 1.157, "bond_order": 0.39}]}, {"point": "intermediate 1", "what": "an adduct", "molecules": "GeSiH₅F₂⁻ + HF + 3 H₂O", "free_energy_at_25_C_kJ_per_mol": {"ωB97M-V": 16.9, "PBE0-D3(BJ)": 20.8, "r²SCAN-D4": 15.0, "LC-ωPBE-D3(BJ)": 21.5, "CCSD(T)": 28.1, "ωB97M-V in C-PCM": 8.3}, "energy_without_thermal_terms_by_ωB97M-V_kJ_per_mol": -57.4, "centre": "Si2", "centre's_charge": 0.99, "centre's_neighbours": [{"atoms": "Si2–H4", "group": "H, which leaves", "length_ang": 1.484, "bond_order": 0.91, "charge": -0.19}, {"atoms": "Si2–F1", "group": "F", "length_ang": 1.804, "bond_order": 0.4, "charge": -0.66, "hydrogen_bonds_accepted": 1, "angle_from_the_leaving_atom": 91}, {"atoms": "Si2–Ge3", "group": "GeH₃", "length_ang": 2.402, "bond_order": 0.94, "charge": 0.14, "angle_from_the_leaving_atom": 119}, {"atoms": "Si2–F5", "group": "F", "length_ang": 1.803, "bond_order": 0.4, "charge": -0.66, "hydrogen_bonds_accepted": 1, "angle_from_the_leaving_atom": 91}, {"atoms": "Si2–H10", "group": "H", "length_ang": 1.485, "bond_order": 0.9, "charge": -0.2, "angle_from_the_leaving_atom": 119}]}, {"point": "saddle 2", "what": "Between the two ends of its descents, Si2–H4 breaks and H14 moves from F5 to H4.", "unstable_mode_per_cm": "534i", "that_mode_mostly_changes": ["F5–H14", "H4–H14", "Si2–H4"], "free_energy_at_25_C_kJ_per_mol": {"ωB97M-V": 67.3, "PBE0-D3(BJ)": 64.5, "r²SCAN-D4": 49.2, "LC-ωPBE-D3(BJ)": 74.1, "CCSD(T)": 78.3, "ωB97M-V in C-PCM": 66.2}, "energy_without_thermal_terms_by_ωB97M-V_kJ_per_mol": 4.7, "centre": "Si2", "centre's_charge": 1.22, "centre's_neighbours": [{"atoms": "Si2–H4", "group": "H₂, which leaves", "length_ang": 1.874, "bond_order": 0.3, "charge": -0.27}, {"atoms": "Si2–F1", "group": "F", "length_ang": 1.694, "bond_order": 0.5, "charge": -0.62, "hydrogen_bonds_accepted": 1, "angle_from_the_leaving_atom": 177}, {"atoms": "Si2–Ge3", "group": "GeH₃", "length_ang": 2.383, "bond_order": 0.94, "charge": 0.17, "angle_from_the_leaving_atom": 84}, {"atoms": "Si2–F6", "group": "F", "length_ang": 1.638, "bond_order": 0.59, "charge": -0.6, "hydrogen_bonds_accepted": 0, "angle_from_the_leaving_atom": 86}, {"atoms": "Si2–H10", "group": "H", "length_ang": 1.476, "bond_order": 0.87, "charge": -0.18, "angle_from_the_leaving_atom": 81}], "other_changing_bonds": [{"atoms": "H4–H14", "length_ang": 0.967, "bond_order": 0.47}, {"atoms": "F5–H14", "length_ang": 1.208, "bond_order": 0.34}]}, {"point": "the products' complex", "molecules": "GeSiH₄F₃⁻ + H₂ + 3 H₂O", "free_energy_at_25_C_kJ_per_mol": {"ωB97M-V": -89.1, "PBE0-D3(BJ)": -72.1, "r²SCAN-D4": -89.9, "LC-ωPBE-D3(BJ)": -76.3, "CCSD(T)": -84.5, "ωB97M-V in C-PCM": -95.1}, "energy_without_thermal_terms_by_ωB97M-V_kJ_per_mol": -134.7, "centre": "Si2", "centre's_charge": 1.39, "centre's_neighbours": [{"atoms": "Si2–H4", "group": "H₂, which leaves", "length_ang": 3.701, "bond_order": 0, "charge": 0.0}, {"atoms": "Si2–F1", "group": "F", "length_ang": 1.767, "bond_order": 0.43, "charge": -0.64, "hydrogen_bonds_accepted": 1}, {"atoms": "Si2–Ge3", "group": "GeH₃", "length_ang": 2.399, "bond_order": 0.9, "charge": 0.11}, {"atoms": "Si2–F5", "group": "F", "length_ang": 1.732, "bond_order": 0.47, "charge": -0.67, "hydrogen_bonds_accepted": 0}, {"atoms": "Si2–F6", "group": "F", "length_ang": 1.668, "bond_order": 0.56, "charge": -0.59, "hydrogen_bonds_accepted": 1}, {"atoms": "Si2–H10", "group": "H", "length_ang": 1.481, "bond_order": 0.86, "charge": -0.22}], "imaginary_modes_counted_as_real_per_cm": ["63i"]}], "barrier": {"at_25_C_kJ_per_mol": {"ωB97M-V": 67.3, "PBE0-D3(BJ)": 64.5, "r²SCAN-D4": 49.2, "LC-ωPBE-D3(BJ)": 74.1, "CCSD(T)": 78.3, "ωB97M-V in C-PCM": 66.2}, "range_over_the_methods_kJ_per_mol": 29.1, "that_range_as_percent_of_ωB97M-V's_barrier": 43, "by_ωB97M-V_it_runs": "from the separate reactants to saddle 2", "its_parts_by_ωB97M-V_kJ_per_mol": {"energy_in_a_vacuum": -25.5, "the_continuum": 30.1, "zero_point_energy": 4.0, "thermal_enthalpy": -3.7, "minus_T_times_entropy": 62.3}, "the_same_rise_by_the_structures'_B3LYP-D4_kJ_per_mol": 82.3}, "rates": [{"celsius": 25, "barrier_by_ωB97M-V_kJ_per_mol": 67.3, "log10_of_the_rate_per_second_with_1_mol_per_L_of_etchant": {"ωB97M-V": 1.0, "PBE0-D3(BJ)": 1.5, "r²SCAN-D4": 4.2, "LC-ωPBE-D3(BJ)": -0.2, "CCSD(T)": -0.9, "ωB97M-V in C-PCM": 1.2}, "log10_of_the_dilute_rate_constant_from_the_separate_reactants_by_ωB97M-V_L_per_mol_s": 1.0}, {"celsius": 80, "barrier_by_ωB97M-V_kJ_per_mol": 78.4, "log10_of_the_rate_per_second_with_1_mol_per_L_of_etchant": {"ωB97M-V": 1.3, "PBE0-D3(BJ)": 1.7, "r²SCAN-D4": 3.9, "LC-ωPBE-D3(BJ)": 0.3, "CCSD(T)": -0.4, "ωB97M-V in C-PCM": 1.4}}], "no_reactants'_complex": "By ωB97M-V at 25 °C, the lowest that was found lies above both the separate reactants and a saddle or held point that leads on from it, so it's left out, and the path starts from the separate reactants.", "other_minima": [{"point": "intermediate 2", "what": "an adduct", "molecules": "GeSiH₇OF + HF₂⁻ + 2 H₂O", "free_energy_at_25_C_kJ_per_mol": {"ωB97M-V": 30.4, "PBE0-D3(BJ)": 28.0, "r²SCAN-D4": 25.3, "LC-ωPBE-D3(BJ)": 31.5, "CCSD(T)": 42.4, "ωB97M-V in C-PCM": 23.0}, "energy_without_thermal_terms_by_ωB97M-V_kJ_per_mol": -41.0, "centre": "Si2", "centre's_charge": 0.95, "centre's_neighbours": [{"atoms": "Si2–H4", "group": "H, which leaves", "length_ang": 1.479, "bond_order": 0.91, "charge": -0.18}, {"atoms": "Si2–F1", "group": "F", "length_ang": 1.712, "bond_order": 0.48, "charge": -0.66, "hydrogen_bonds_accepted": 0, "angle_from_the_leaving_atom": 96}, {"atoms": "Si2–Ge3", "group": "GeH₃", "length_ang": 2.395, "bond_order": 0.95, "charge": 0.16, "angle_from_the_leaving_atom": 119}, {"atoms": "Si2–O8", "group": "OH₂", "length_ang": 2.12, "bond_order": 0.29, "charge": -0.75, "hydrogen_bonds_accepted": 0, "angle_from_the_leaving_atom": 82}, {"atoms": "Si2–H10", "group": "H", "length_ang": 1.479, "bond_order": 0.91, "charge": -0.18, "angle_from_the_leaving_atom": 119}]}], "net_reaction": {"about": "That bond's reaction with the neutral reagent, between separate molecules in the continuum with no explicit water, each at 1 mol/L but for water, which is pure. Against eight measured equilibria, ωB97M-V's net reactions are 28 kJ/mol (109%) too favourable for the four in which HF replaces a borate's OH, and 6 (47%) off on average for the rest. Against the NBS tables (Wagman et al., J. Phys. Chem. Ref. Data 11, Suppl. 2, 1982), ωB97M-V in SMD hydrates a lone HF 14 kJ/mol (43%) too weakly, and a water 4 kJ/mol (16%) too strongly, which by itself makes the side with HF too high.", "smiles": "F + F[SiH2][GeH3] >> F[SiH](F)[GeH3] + [H][H]", "free_energy_at_25_C_kJ_per_mol": {"ωB97M-V": -110.1, "PBE0-D3(BJ)": -100.7, "r²SCAN-D4": -116.4, "LC-ωPBE-D3(BJ)": -104.2, "CCSD(T)": -109.0, "ωB97M-V in C-PCM": -113.6}, "energy_without_thermal_terms_by_ωB97M-V_kJ_per_mol": -106.1}, "other_saddles_or_held_points": {"about": "These are the structures' own B3LYP-D4 energies, with no thermal terms, above the separate reactants. None is on the paths above.", "list": [{"between": ["the reactants' complex", "intermediate 2"], "is_a_saddle": false, "energy_kJ_per_mol": -22.6, "changing_bonds_ang": ["Si–O 3.37"]}, {"between": ["intermediate 1", "an adduct"], "is_a_saddle": true, "energy_kJ_per_mol": 13.1, "changing_bonds_ang": ["Si–F 2.23", "F–H 1.18", "O–H 1.17"]}, {"between": ["intermediate 2", "an adduct"], "is_a_saddle": true, "energy_kJ_per_mol": 14.3, "changing_bonds_ang": ["Si–F 2.02", "F–H 0.99", "F–H 1.40"]}, {"between": ["the products' complex", "an adduct"], "is_a_saddle": true, "energy_kJ_per_mol": 24.7, "changing_bonds_ang": ["Si–H 1.68", "H–H 1.01", "O–H 1.22"]}, {"between": ["the products' complex", "an adduct"], "is_a_saddle": true, "energy_kJ_per_mol": 43.0, "changing_bonds_ang": ["Si–H 1.78", "H–H 0.98", "F–H 1.18"]}]}, "starts_in_the_search": 8620, "series": ["Si(GeH₃)–H, with H or F on the centre, in which what changes is the number of F groups on the centre", "SiH(GeH₃)F–H with each etchant"], "structures_ang": {"the separate cluster": ["F -0.662 1.178 1.840", "Si -0.801 -0.129 0.857", "Ge 0.796 0.071 -0.906", "H -0.567 -1.313 1.717", "H -2.202 -0.131 0.372", "H 0.481 1.301 -1.776", "H 2.213 0.217 -0.321", "H 0.741 -1.195 -1.783"], "saddle 1": ["F -3.677 1.229 0.952", "Si -2.483 1.202 -0.239", "Ge -1.713 -1.034 0.101", "H -3.324 1.482 -1.420", "F 1.215 1.390 -1.164", "F -0.948 1.305 -1.888", "O 2.548 -1.025 -1.553", "O 2.192 -1.806 1.145", "O 1.301 0.776 1.487", "H -1.642 2.314 0.249", "H -2.858 -2.024 -0.217", "H -0.495 -1.432 -0.751", "H -1.348 -1.241 1.589", "H 0.151 1.350 -1.530", "H 2.476 -1.385 -0.642", "H 2.092 -0.161 -1.491", "H 1.866 -0.898 1.363", "H 3.025 -1.896 1.631", "H 1.224 1.050 0.546", "H 0.396 0.805 1.833"], "intermediate 1": ["F -0.512 1.141 -2.389", "Si 0.461 1.712 -0.981", "Ge -1.390 1.259 0.482", "H 0.580 3.061 -1.590", "F 1.462 2.235 0.423", "F -1.324 -2.571 1.892", "O 2.091 -0.127 1.617", "O 0.540 -2.063 0.427", "O -0.429 -1.561 -2.099", "H 1.485 0.685 -1.300", "H -0.973 0.905 1.930", "H -2.307 0.115 -0.013", "H -2.308 2.505 0.604", "H -0.552 -2.340 1.276", "H 1.824 -0.097 2.549", "H 1.909 0.777 1.274", "H 1.081 -1.316 0.788", "H 0.222 -1.805 -0.474", "H -0.531 -0.601 -2.287", "H -1.329 -1.918 -2.130"], "saddle 2": ["F 0.480 1.651 -2.137", "Si 1.271 0.371 -1.359", "Ge -0.401 -1.307 -1.616", "H 2.221 -1.006 -0.515", "F 1.886 -1.605 1.549", "F 1.384 1.168 0.068", "O -1.697 2.709 -0.574", "O -2.011 0.624 1.235", "O 0.142 -0.046 2.790", "H 2.508 0.412 -2.164", "H -0.846 -1.847 -0.243", "H -1.651 -0.809 -2.374", "H 0.215 -2.482 -2.406", "H 2.061 -1.254 0.407", "H -0.976 2.439 -1.169", "H -1.775 1.966 0.068", "H -2.237 -0.176 0.738", "H -1.225 0.365 1.779", "H 0.790 -0.646 2.340", "H -0.139 -0.527 3.583"], "the products' complex": ["F 1.343 0.605 -1.132", "Si -0.063 -0.228 -1.804", "Ge -0.139 -1.747 0.052", "H 2.892 -2.456 -1.838", "F -1.468 -0.988 -2.473", "F -0.912 1.202 -1.672", "O -0.953 1.004 2.527", "O -2.736 1.664 0.490", "O 1.409 1.730 1.326", "H 0.676 -0.408 -3.075", "H 0.954 -1.525 1.124", "H 0.003 -3.213 -0.427", "H -1.504 -1.674 0.780", "H -0.087 1.250 2.115", "H -0.932 0.037 2.583", "H 3.011 -2.251 -1.115", "H -2.190 1.537 -0.305", "H 1.431 2.690 1.195", "H 1.399 1.350 0.419", "H -2.134 1.422 1.231"], "intermediate 2": ["F 1.261 1.194 -3.590", "Si 1.316 0.462 -2.043", "Ge -1.013 0.689 -1.532", "H 1.815 -0.849 -2.513", "F 0.341 -2.713 0.315", "F -1.371 -2.365 1.787", "O 0.950 1.094 1.962", "O 1.575 -0.455 -0.149", "O -1.625 0.242 2.292", "H 2.267 1.432 -1.458", "H -1.839 1.129 -2.765", "H -1.248 1.751 -0.433", "H -1.628 -0.629 -1.013", "H 1.099 -1.315 0.007", "H 0.917 2.026 1.698", "H 0.003 0.836 2.114", "H -0.532 -2.544 1.062", "H 1.363 0.127 0.632", "H -1.565 -0.726 2.100", "H -2.085 0.616 1.525"]}, "run_times": ["search by a learned potential (OrbMol-v2) plus a model of solvation, 2 runs (12 to 20 atoms): 333 to 1,359 s each on 16 vCPUs (AMD EPYC).", "convergence of saddles, with the descents to their ends, by B3LYP-D4 in C-PCM water, in PySCF, 7 runs (20 atoms): 244 to 598 s each on 8 vCPUs (AMD EPYC, Intel Xeon).", "relaxation of the lowest candidates by B3LYP-D4 in C-PCM water, in PySCF, 4 runs (20 atoms): 258 to 364 s each on 8 vCPUs (AMD EPYC, Intel Xeon).", "vibrations by B3LYP-D4 in C-PCM water, in PySCF, 6 runs (20 atoms): 292 to 404 s each on 16 vCPUs (AMD EPYC, Intel Xeon).", "def2-TZVPD single points in PySCF, in four functionals in SMD water, and in ωB97M-V also in C-PCM and a vacuum, 15 runs (2 to 20 atoms): 5 to 470 s each on 4 vCPUs (AMD EPYC, Intel Xeon).", "search by a learned potential (OrbMol-v2) plus a model of solvation, 4 runs (2 to 8 atoms): 11 to 27 s each on 4 vCPUs (AMD EPYC).", "relaxation of the lowest candidates by B3LYP-D4 in C-PCM water, in PySCF, 5 runs (2 to 12 atoms): 12 to 105 s each on 4 vCPUs (AMD EPYC).", "vibrations by B3LYP-D4 in C-PCM water, in PySCF, 5 runs (2 to 12 atoms): 4 to 189 s each on 4 vCPUs (AMD EPYC)."]}